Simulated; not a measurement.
{"formula": "Ta2Fe3Co", "space_group": "R-3m", "property": "relaxed structure and formation energy", "method": {"name": "r²SCAN", "program": "dft", "known_error": "On magnetic metals in our tests, it missed measured formation enthalpies by 0.08 eV per atom and volumes by 2% on average. Its competing phases and elements may have used any of our builds. Put on one zero, their energies agreed within 0.13 meV per atom in nine of ten, but about one magnetic run in fifty ended in another state."}, "notes": ["A learned potential took the relaxation's first steps, and DFT finished it. No distortion of lower symmetry was looked for, except any that an order of spins or orbitals brings, so the crystal may be unstable against one.", "The values with spin–orbit coupling rest on a further run, with no atom moved and the spins started along c. All the others leave it out.", "The hull is built from a list of measured and predicted phases of these elements, in the same method. Most of those were relaxed by a learned potential and then loosely by DFT, which in a few left the potential's cell as it was.", "In our tests the cohesive energies of 22 transition metals missed by 0.4 eV per atom on average, and a compound carries its elements' errors in proportion.", "The states at the Fermi level are averaged over about 0.1 eV.", "The formation energy is relative to bcc Ta, ferromagnetic bcc Fe and ferromagnetic fcc Co (lower in r²SCAN than its usual form).", "Our list of phases has no other structure of this formula, so none was compared.", "r²SCAN puts the magnetic metals Cr, Fe and Co too low in energy beside many of their compounds, so one that has been made can seem unstable, most of all where that element is among its competing phases. In our tests, the formation energies of CoSb, Co₂P, Zr₂Co, HfCo₂, FeGe, FeSi and Cr₃Si lay about 0.1 to 0.2 eV per atom above measured ones, but those of Pt's alloys with Cr or Fe (CrPt₃, FePt, FePt₃ and Fe₃Pt) lay about as far below.", "r²SCAN can give a metal moments that are too large, or that the real one lacks, and can choose the wrong order."], "caution": "Some of these results are doubtful; see the notes after them.", "values": {"formation_energy_eV_per_atom": -0.081, "energy_above_hull_meV_per_atom": 55, "cohesive_energy_eV_per_atom": 5.85, "band_gap_eV": 0.0, "states_at_fermi_level_per_eV_per_atom": 0.66, "unenhanced_sommerfeld_coefficient_mJ_per_K2_per_mol_of_atoms": 1.56, "density_g_per_cm3": 12.39, "volume_Å3_per_atom": 13.14, "magnetic_order": "antiferromagnetic", "kind_of_order_is_decided_in_this_method": false, "net_moment_μB_per_formula_unit": 0.0, "formation_energy_with_spin_orbit_eV_per_atom": -0.086, "band_gap_with_spin_orbit_eV": 0.0, "states_at_fermi_level_with_spin_orbit_per_eV_per_atom": 0.66, "dimensions_of_bonding": 3, "is_polar": false, "nearest_neighbours_Å": {"Fe–Fe": 2.39, "Fe–Co": 2.43, "Ta–Co": 2.8}, "neighbours": {"Ta": "3 Co at 2.80 Å, 9 Fe (6 at 2.83 and 3 at 2.84 Å) and 4 Ta (3 at 2.92 and 1 at 3.02 Å)", "Fe": "4 Fe at 2.39 Å, 2 Co at 2.43 Å and 6 Ta (4 at 2.83 and 2 at 2.84 Å) [icosahedron]", "Co": "6 Fe at 2.43 Å and 6 Ta at 2.80 Å [icosahedron]"}, "lowest_mixture_of_other_formulas": [{"formula": "Ta6Fe7", "space_group": "R-3m", "share_of_atoms": 0.599, "formation_energy_eV_per_atom": -0.094, "structure_is_from": "the Materials Project"}, {"formula": "Fe9Co7", "space_group": "Pm-3m", "share_of_atoms": 0.316, "formation_energy_eV_per_atom": -0.205, "structure_is_from": "the Materials Project"}, {"formula": "Ta2Co", "space_group": "I4/mcm", "share_of_atoms": 0.086, "formation_energy_eV_per_atom": -0.18, "structure_is_from": "the Materials Project"}], "energy_above_that_mixture_meV_per_atom": 55}, "structure": {"cell": {"a": 4.775, "c": 11.981}, "sites": [["Ta", "6c", 0, 0, 0.3739], ["Fe", "9d", 0.5, 0, 0.5], ["Co", "3a", 0, 0, 0]], "relaxed_in": "r²SCAN", "before_relaxation": {"source": "a calculated one from the Alexandria database", "space_group": "R-3m", "cell": {"a": 4.764, "c": 11.888}, "sites": [["Ta", "6c", 0, 0, 0.3768], ["Fe", "9d", 0.5, 0, 0.5], ["Co", "3a", 0, 0, 0]]}}, "notes_on_the_results": {"notes": ["The relaxed crystal is itself among the listed phases, one from Alexandria.", "The magnetic order is undecided, since the lowest states are too close to rank with confidence.", "In its magnetic order, a distortion shifts atoms by up to 0.01 Å, which is averaged out in the structure that is given."]}, "run_times": {"relaxation_and_ground_state": ["The learned potential PET-OMat, first guess at the structure, which DFT may not use (6 atoms): 8 s on 4 vCPUs (AMD EPYC).", "r²SCAN single point, 11 runs: from 4 s (6 atoms, 432 k-points, light settings) to 35 s (12 atoms, 242 k-points, spin-polarised, light settings) on 4 vCPUs, summing to 3.1 min.", "r²SCAN single point, 6 runs (12 atoms, spin-polarised): from 18 s (500 k-points) to 28 s (256 k-points, light settings) on 16 vCPUs, summing to 2.5 min.", "r²SCAN relaxation, 3 runs (spin-polarised): from 10 s (6 atoms, 8×8×8 k-mesh, 9 steps) to 76 s (12 atoms, 240 k-points, 12 steps) on 16 vCPUs, summing to 1.7 min.", "r²SCAN single point with band energies (12 atoms, 500 k-points, bands at 154 k-points, spin-polarised): 23 s on 16 vCPUs (AMD EPYC).", "r²SCAN single point with density of states (12 atoms, 108 k-points, 864-point k-mesh for the density of states, spin-polarised): 15 s on 16 vCPUs (Intel Xeon).", "r²SCAN+SOC single point with density of states (12 atoms, 108 k-points, 864-point k-mesh for the density of states): 39 s on 16 vCPUs (Intel Xeon).", "Together these used 1.7 vCPU-hours."]}}